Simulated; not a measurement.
{"formula": "Cs3LiMg2Cl8", "space_group": "P-3m1", "property": "orbital make-up of the electronic states", "method": {"name": "r²SCAN+rVV10, with Löwdin's projections of the states", "program": "our DFT code", "known_error": "In our tests on 61 crystals, our DFT code and VASP agreed within 0.05 eV on a centre and 1 point on a share nine times in ten, but another choice of orbitals often changes a share by 10 to 60% of itself, and typically moves a centre by 0.1 eV, or by 0.3 for an early metal's d and 0.7 for a metal's p."}, "notes": ["Our DFT code projects the states on free atoms' orbitals, made orthogonal by Löwdin's method, and our own script averages over energy, so counts and shares are approximate.", "A shell's centre is the mean energy of the middle 80% of its filled states, over all its element's atoms, and its marks are the means around their 10% and 90% points. Its count includes its share of the bonds, so a formally empty shell has one too.", "Energies are from the valence-band top, and states are counted down to −17 eV. A shell may have gaps between its marks, so its centre is a mean and needn't be a level. Weight in a distant band can pull a mark far out, and the centre too.", "The shares of the highest filled and the lowest empty state are means over any states that are degenerate with them. Those within 0.3 eV can differ, since a flatter band nearby can outweigh that state.", "The empty d shell of Cs isn't projected on, so the other atoms' shares take in part of that weight.", "These states are calculated without spin–orbit coupling, which would split Cs 5p.", "The remaining notes are on the crystal's structure and ground state.", "The gap of a halide in r²SCAN+rVV10 is typically 25 to 35% too narrow, by our tests."], "caution": "Some of these results are doubtful; see the notes after them.", "values": {"filled_shells": {"Cs 5p": {"electrons_per_atom": 6.0, "centre_eV": -5.68, "lower_mark_eV": -5.8, "upper_mark_eV": -5.4}, "Cl 3p": {"electrons_per_atom": 5.8, "centre_eV": -0.88, "lower_mark_eV": -2.2, "upper_mark_eV": -0.1}}, "shares_within_0.3_eV_of_the_valence_band_top_percent": {"Cl 3p": 99, "the rest": 1}, "shares_within_0.3_eV_of_the_conduction_band_bottom_percent": {"Cl 3p": 3, "the rest": 97}, "shares_of_the_highest_filled_state_percent": {"Cl 3p": 99, "the rest": 1}, "shares_of_the_lowest_empty_state_percent": {"Cl 3p": 2, "the rest": 98}}, "structure": {"cell": {"a": 7.175, "c": 9.435}, "sites": [["Cs", "1a", 0, 0, 0], ["Cs", "2d", "1/3", "2/3", 0.3676], ["Li", "1b", 0, 0, 0.5], ["Mg", "2d", "1/3", "2/3", 0.777], ["Cl", "2d", "1/3", "2/3", 0.0187], ["Cl", "6i", 0.1622, 0.8378, 0.6739]], "relaxed_in": "r²SCAN+rVV10", "starting_structure": "a calculated one from the Alexandria database"}, "ground_state": {"method": "r²SCAN+rVV10", "program": "our DFT code", "energy_above_hull_meV_per_atom": 54, "magnetic_order": "none"}, "notes_on_the_results": {"notes": ["The highest energy at which Cs 5p holds most of the states is −5.48 eV, and the next band begins 2.30 eV above that.", "The rest of the states lies in shells that aren't named, such as most elements' outer s, or in no orbital, as between the atoms. At the conduction-band bottom it is so large that the named shells are a poor description. Most metals' empty p shells aren't projected on, so their neighbours' counts and shares take in part of that weight."]}, "run_times": {"this_property": ["Our DFT code, r²SCAN+rVV10 single point with density of states (14 atoms, 48 k-points, 486-point k-mesh for the density of states): 29 s on 16 vCPUs (Intel Xeon)."]}}